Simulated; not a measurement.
{"formula": "Tl2AgAlCl6", "space_group": "P-3m1", "property": "effective masses", "method": {"name": "r²SCAN+rVV10 without spin–orbit coupling or phonons, as the bare bands' conductivity masses, averaged over each edge's carriers at 300 K", "program": "The DFT code and BoltzTraP2 26.3.1"}, "notes": ["A carrier's mass is the harmonic mean over directions.", "The distance to the next band is the least at one k-point, among the states within 0.1 eV of the edge.", "Spin–orbit coupling on its heavy atoms can change the masses markedly.", "Spin–orbit coupling splits a degenerate valence top, and can make the holes' density-of-states mass lighter.", "The remaining notes are on the crystal's structure and ground state.", "r²SCAN+rVV10 puts Cu's and Ag's filled d levels too high, so such a compound's gap is typically 1 to 2 eV too narrow, and can close.", "With spin–orbit coupling a gap in r²SCAN+rVV10 is usually too narrow, so it needn't be nearer the real one than the gap without."], "caution": "Some of these results are doubtful; see the notes after them.", "structure": {"cell": {"a": 6.838, "c": 6.527}, "sites": [["Tl", "2d", "1/3", "2/3", 0.3188], ["Ag", "1a", 0, 0, 0], ["Al", "1b", 0, 0, 0.5], ["Cl", "6i", 0.1614, 0.8386, 0.7059]], "relaxed_in": "r²SCAN+rVV10", "starting_structure": "a calculated one from the Alexandria database"}, "values": {"electron_mass_mₑ": 0.71, "electron_masses_by_direction_mₑ": {"in the ab plane": 0.69, "along c": 0.76}, "electron_density_of_states_mass_mₑ": 1.2, "effective_density_of_conduction_states_at_300_K_per_cm3": 3.1e+19, "conduction_bottom_at": "Γ", "distance_to_the_next_conduction_band_eV": 0.65, "hole_mass_mₑ": 4.9, "hole_masses_by_direction_mₑ": {"in the ab plane": 5.9, "along c": 3.7}, "hole_density_of_states_mass_mₑ": 8.4, "effective_density_of_valence_states_at_300_K_per_cm3": 6.1e+20, "valence_top_at": "Γ", "distance_to_the_next_valence_band_eV": 0.0}, "ground_state": {"method": "r²SCAN+rVV10", "program": "dft", "energy_above_hull_meV_per_atom": 39, "magnetic_order": "none"}, "notes_on_the_results": {"notes": ["Two bands meet at the valence top, to within 5 meV.", "HSE06 puts the conduction bottom at M, so the electrons' masses may differ from these.", "With spin–orbit coupling the conduction bottom is at M, so the electrons' masses may differ from these."], "on_the_method": {"known_error": "We have no test on bands as narrow as its holes', whose masses depend strongly on the functional, and whose real carriers often hop as small polarons."}}, "run_times": {"this_property": ["r²SCAN+rVV10 single point with band energies (10 atoms, 48 k-points, bands at 27 k-points): 12 s on 4 vCPUs (Intel Xeon).", "r²SCAN+rVV10 single point with band energies, 5 runs (10 atoms, 48 k-points): from 8 s (bands at 180 k-points) to 15 s (bands at 320 k-points) on 16 vCPUs (Intel Xeon), summing to 54 s.", "BoltzTraP2, band interpolation and Boltzmann transport (10 atoms, 4 bands, 596 irreducible k-points): 10 s on 4 vCPUs (Intel Xeon).", "Together these used 16 vCPU-minutes."]}}